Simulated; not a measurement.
{"molecule": "GaO", "what": "The cross section and rate for the ionisation of gallium monoxide by electrons, with its polarisability, in the gas", "formula": "GaO", "about": "Each species is calculated as one molecule in vacuum, in its lowest form found. Molecules are chosen to fill series, and some have never been made.", "series": ["The ions of MO, in the gas"], "method": {"structure": "The lowest form found of the neutral, a doublet, from starts that the learned potential OrbMol-v2 proposed. It was relaxed in ωB97X-D3(BJ), in PySCF.", "cross_section": "The binary-encounter-Bethe (BEB) model of Kim and Rudd (Phys. Rev. A 50, 3954), a formula with no fitted constant, on the binding and kinetic energies of Hartree–Fock orbitals from PySCF 2.15.1. Those are in def2-TZVP. The level with the largest share (100%) of the orbital that ωB97X-D3(BJ)'s ion lacks is moved to ωB97M-V's vertical ionisation energy, as is any that lies above that, and the others keep Hartree–Fock's energies, which are often too deep. The rates depend strongly on those levels, so they're rougher than the peak. It's the total over all the ions that a collision gives, but leaves out excitation followed by autoionisation. Orbitals of like energies are listed together. Atoms beyond Ne have that basis uncontracted, and SBKJC core potentials, after Huo and Kim (Chem. Phys. Lett. 319, 576). Ionisation from those cores is left out.", "on_G₀W₀'s_levels": "The same sum, on ωB97X-D3(BJ)'s orbitals in that basis, with their binding energies from PySCF's G₀W₀ (density-fitted, by analytic continuation), and with no level moved. Each estimates a band of the photoelectron spectrum, without spin–orbit coupling, though beyond about 20 eV a real band often breaks up into satellites. Levels that DFT puts deeper than 40 eV only keep DFT's energies, and are marked so. A level's make-up is Löwdin's, in the free atoms' orbitals. Each spin has levels of its own, which only roughly stand for the ion's multiplets.", "dipole_and_polarisability": "ωB97M-V without its VV10 term, in PySCF, with all electrons in x2c-TZVPPall and diffuse functions. The polarisability is the electronic part alone, from the dipole in small static fields."}, "checks_against_measurements": ["On 13 measured peak cross sections of main-group molecules (etchants, CO2 and halides of Si, Ga, Ge and Sn), BEB on Hartree–Fock's levels is off by a mean of 1.54 Å² (20.6%), and it misses the limits that were set beforehand (20% in values, 50% in their differences, and 85% of those with the right sign). Its mean signed error is -9.8%, and its largest is 3.71 Å². Its differences between related molecules are 38% off, and 10 of the 11 that are clearly not zero have the right sign. On those 13, BEB on G₀W₀'s levels is off by 22.7%, and misses the limits too. On 7 more (alcohols, oxides of nitrogen and C2H2), which are too few to judge, the two are off by 12.5% and 20.6%, or 16.1% and 19.5% with a rough value for SiMe4.", "The rates, and the cross sections away from the peak, aren't checked.", "On 240 measured photoelectron bands up to 20 eV, of 50 small closed-shell molecules with no metal (matched in order), G₀W₀ is off by a mean of 0.24 eV (1.6%) and at most 1.0 eV, which passes the limit of 3% that was set beforehand. On 58 measured first bands of closed shells, many with heavy atoms, G₀W₀ is off by a mean of 0.15 eV (1.3%) and at most 0.5 eV, which passes the limit of 3% that was set beforehand. Radicals' aren't checked.", "On 16 measured polarisabilities (of hydrides, halides, three metallocenes and OsO4), ωB97M-V is off by a mean of 0.31 Å³ (3.6%), which passes the limit of 6% that was set beforehand, as do its trends. It had no case like this one, so this counts as unchecked."], "vertical_ionisation_energy_eV": {"ωB97M-V": 10.05, "PBE0-D3(BJ)": 10.01, "r²SCAN-D4": 10.15, "B2GP-PLYP-D3(BJ)": 10.02, "CCSD(T)": 10.24}, "Hartree–Fock_orbitals_[binding_eV,kinetic_eV,electrons]": [[10.5, 24.4, 1], [11.1, 25.5, 1], [12.2, 57.6, 2, "moved to the ionisation energy"], [13.6, 62.8, 2], [17.5, 67.1, 1], [29.9, 185.8, 1], [31.6, 307.1, 1], [32.2, 352.4, 8], [33.2, 242.0, 1], [35.8, 121.3, 1], [123.4, 166.6, 6], [179.4, 88.7, 2], [559.1, 794.6, 2]], "BEB_cross_section_Å²": {"12 eV": 0.336, "15 eV": 1.03, "20 eV": 2.08, "30 eV": 3.35, "50 eV": 4.42, "70 eV": 4.71, "100 eV": 4.67, "200 eV": 3.95, "500 eV": 2.57, "1000 eV": 1.66}, "its_peak": {"eV": 80, "Å²": 4.73}, "BEB_rate_coefficient_for_Maxwellian_electrons_m³_per_s": {"kT = 2 eV": {"value": 1.6e-16, "with_the_methods'_highest_and_lowest_ionisation_energies": [1.6e-16, 1.7e-16]}, "kT = 3 eV": {"value": 1.3e-15, "with_the_methods'_highest_and_lowest_ionisation_energies": [1.2e-15, 1.3e-15]}, "kT = 5 eV": {"value": 7.6e-15, "with_the_methods'_highest_and_lowest_ionisation_energies": [7.4e-15, 7.6e-15]}, "kT = 10 eV": {"value": 3.6e-14, "with_the_methods'_highest_and_lowest_ionisation_energies": [3.5e-14, 3.6e-14]}}, "on_G₀W₀'s_levels": {"G₀W₀_levels_[binding_eV,kinetic_eV,electrons,make-up]": [[10.4, 58.7, 2, "88% O 2p"], [10.6, 39.4, 1, "50% Ga 4s, 30% O 2p"], [10.9, 61.1, 2, "90% O 2p"], [12.3, 35.7, 1, "61% Ga 4s, 30% O 2p"], [14.1, 53.7, 1, "60% O 2p, 33% Ga 4s"], [25.6, 278.0, 1, "67% Ga 3d, 26% O 2s"], [26.2, 306.5, 1, "78% Ga 3d"], [27.3, 354.6, 8, "100% Ga 3d"], [28.0, 151.8, 1, "57% O 2s, 32% Ga 3d"], [29.1, 123.0, 1, "67% O 2s, 20% Ga 3d"], [105.7, 165.6, 6, "100% Ga 3p", "DFT's"], [156.6, 87.9, 2, "100% Ga 3s", "DFT's"], [522.4, 794.0, 2, "100% O 1s", "DFT's"]], "BEB_cross_section_Å²": {"12 eV": 0.275, "15 eV": 1.01, "20 eV": 2.1, "30 eV": 3.44, "50 eV": 4.68, "70 eV": 5.04, "100 eV": 5.05, "200 eV": 4.34, "500 eV": 2.85, "1000 eV": 1.85}, "its_peak": {"eV": 84, "Å²": 5.09}, "BEB_rate_coefficient_for_Maxwellian_electrons_m³_per_s": {"kT = 2 eV": 1.5e-16, "kT = 3 eV": 1.2e-15, "kT = 5 eV": 7.5e-15, "kT = 10 eV": 3.6e-14}, "agreement": "Its first level, at 10.41 eV, is 4% above ωB97M-V's vertical ionisation energy. Its peak is 7% above that on Hartree–Fock's levels, and its rate at kT = 3 eV is 4% below theirs."}, "in_ωB97M-V": {"dipole_moment_D": 3.87, "mean_polarisability_Å³": 6.15}, "atoms_in_ωB97X-D3(BJ)_Å": "Ga 0.000 0.000 0.000; O -0.638 0.917 1.296", "run_times": ["ωB97X-D3(BJ) relaxations of a neutral species, with its vibrations, and its single points in four functionals and with spin–orbit coupling, and its ions at that structure, its Hartree–Fock orbitals and its dipole in small fields, in PySCF (2 atoms): 111 s on 4 vCPUs (AMD EPYC).", "ωB97X-D3(BJ) single points of a neutral and its cation, with the neutral's Hartree–Fock orbitals and G0W0 levels, in PySCF (2 atoms): 20 s on 4 vCPUs (AMD EPYC)."]}